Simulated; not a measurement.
{"formula": "CuMg30AlO32", "space_group": "P4/mmm", "property": "elastic stiffness", "method": {"name": "r²SCAN, from the stresses under strains of about 1% with the atoms relaxed, at 0 K", "program": "dft", "known_error": "In our tests of r²SCAN on semiconductors and insulators without moments, the bulk modulus was typically 6% from the measured one (167 crystals), and the shear modulus 4%, mostly too high (57)."}, "notes": ["The constants are the independent ones, in Voigt's notation, with x along a and y in the plane of a and b.", "The first three moduli are a polycrystal's, as Hill's means of Reuss's and Voigt's bounds, and they give the sound speeds and the Debye temperature. The hydrostatic bulk modulus is a single crystal's, in the limit of zero pressure. The minimum conductivity is Cahill's estimate of what vibrations alone would carry in the same solid fully disordered, at high temperature, and isn't the crystal's.", "An elastically stable crystal can still have unstable vibrations.", "The remaining notes are on the crystal's structure and ground state.", "r²SCAN binds monovalent Cu in oxides too weakly against divalent Cu and the metal, by about 0.1 eV for each Cu atom in our test against measurement. So it makes Cu₂O unstable against CuO and Cu, though the real one is stable.", "r²SCAN puts Cu's and Ag's filled d levels too high, so such a compound's gap is typically 0.8 to 1.5 eV too narrow, and can close."], "caution": "The crystal's structure or ground state is in some doubt; see the notes after the results.", "structure": {"cell": {"a": 8.411, "c": 8.4}, "sites": [["Cu", "1a", 0, 0, 0], ["Mg", "1b", 0, 0, 0.5], ["Mg", "1d", 0.5, 0.5, 0.5], ["Mg", "2e", 0, 0.5, 0.5], ["Mg", "2f", 0, 0.5, 0], ["Mg", "4j", 0.2463, 0.2463, 0], ["Mg", "4k", 0.2488, 0.2488, 0.5], ["Mg", "8s", 0.2471, 0, 0.2478], ["Mg", "8t", 0.2484, 0.5, 0.2501], ["Al", "1c", 0.5, 0.5, 0], ["O", "2g", 0, 0, 0.2615], ["O", "2h", 0.5, 0.5, 0.2363], ["O", "4i", 0, 0.5, 0.2499], ["O", "4l", 0.2658, 0, 0], ["O", "4m", 0.2526, 0, 0.5], ["O", "4n", 0.2673, 0.5, 0], ["O", "4o", 0.2532, 0.5, 0.5], ["O", "8r", 0.2505, 0.2505, 0.2494]], "relaxed_in": "r²SCAN", "starting_structure": "a calculated one from the Materials Project"}, "values": {"bulk_modulus_GPa": 168, "shear_modulus_GPa": 127, "young_modulus_GPa": 305, "poisson_ratio": 0.2, "elastically_stable": true, "elastic_constants_GPa": {"C11": 299, "C12": 100, "C13": 102, "C33": 300, "C44": 151, "C66": 150}, "density_g_per_cm3": 3.72, "hydrostatic_bulk_modulus_GPa": 168, "bulk_modulus_bounds_GPa": [168, 168], "shear_modulus_bounds_GPa": [125, 130], "universal_anisotropy_index": 0.21, "bulk_over_shear_modulus": 1.32, "young_moduli_along_x_y_z_GPa": [248, 248, 248], "linear_compressibilities_along_x_y_z_per_TPa": [2.0, 2.0, 1.97], "longitudinal_sound_speed_km_per_s": 9.52, "transverse_sound_speed_km_per_s": 5.85, "mean_sound_speed_km_per_s": 6.45, "debye_temperature_K": 914, "minimum_lattice_thermal_conductivity_W_per_m_K": 2.7}, "ground_state": {"method": "r²SCAN", "program": "dft", "energy_above_hull_meV_per_atom": 31, "magnetic_order": "none"}, "notes_on_the_results": {"notes": ["The remaining notes are on the crystal's structure and ground state.", "Another structure of this formula, one from the Materials Project in space group P4/mmm too but with its atoms arranged differently, lies 6 meV per atom below the crystal."]}, "run_times": {"this_property": ["r²SCAN relaxation in a fixed cell for the elastic constants, 4 runs (64 atoms, 36 k-points): from 41 s to 71 s (both of those: 3 steps) on 16 vCPUs (Intel Xeon), summing to 3.3 min."]}}